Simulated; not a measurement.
{"formula": "CoAl2", "space_group": "I4/mmm", "property": "magnetic ground state among collinear orders", "method": {"name": "r²SCAN", "program": "dft", "known_error": "On metals of V to Ni other than oxides and halides in our tests, it told rightly whether a magnet has a net moment or is an antiferromagnet in 82 of 96, made strong magnets' net moments 14% too large on average, and gave moments to 13 of 22 that have no magnetic order. Its competing phases and elements may have used any of our builds. Put on one zero, their energies agreed within 0.13 meV per atom in nine of ten, but about one magnetic run in fifty ended in another state."}, "notes": ["The moments are spins alone, and a site's is that within a sphere whose radius is about 0.4 of its atom's shortest bond.", "The polarisation is averaged over about 0.1 eV.", "Moments that are too large can reverse the polarisation's sign, as they do in iron.", "r²SCAN puts the magnetic metals Cr, Fe and Co too low in energy beside many of their compounds, so one that has been made can seem unstable, most of all where that element is among its competing phases.", "In our tests r²SCAN made most magnetic metals' net moments too large, a few by over half. A weak moment can be several times too large, and even a large one may not be real."], "caution": "Some of these results are doubtful; see the notes after them.", "structure": {"cell": {"a": 3.032, "c": 8.355}, "sites": [["Co", "2a", 0, 0, 0], ["Al", "4e", 0, 0, 0.3455]], "relaxed_in": "r²SCAN", "starting_structure": "a calculated one from the Alexandria database"}, "values": {"magnetic_order": "ferromagnetic", "kind_of_order_is_decided_in_this_method": true, "net_moment_μB_per_formula_unit": 0.98, "magnetisation_T": 0.3, "site_moments_μB": {"Co": 1.1}, "spin_polarisation_at_fermi_level_percent": 1, "list_of_orders": [{"order": "parallel spins", "energy_meV_per_magnetic_atom": 0}, {"order": "spins opposed in none of the Co–Co pairs at 3.03 Å and all at 4.70 Å", "energy_meV_per_magnetic_atom": 15.3}, {"order": "spins opposed in 1/4 of the Co–Co pairs at 3.03 Å and 1/4 at 4.70 Å", "energy_meV_per_magnetic_atom": 40}, {"order": "spins opposed in half of the Co–Co pairs at 3.03 Å and 1/4 at 4.70 Å (0.8 μB on Co)", "energy_meV_per_magnetic_atom": 56}]}, "ground_state": {"method": "r²SCAN", "program": "dft", "energy_above_hull_meV_per_atom": 49}, "notes_on_the_results": {"notes": ["By their coarse meshes of k-points, the list's energies can be several meV off.", "This is the lowest state found from eight collinear starts. The list's distances and energies, per Co, are from rougher runs with fewer k-points, on the structure relaxed from parallel spins. With the two compared states relaxed and with the full k-points, the best other state lies 16.7 meV per Co higher. The list leaves out further states, from +57 up.", "The minority spin has a gap of 1.12 eV, with the Fermi level within 0.05 eV of its upper edge."]}}